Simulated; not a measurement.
{"formula": "La3Ni2Si4", "space_group": "C2/m", "property": "electric field gradients and quadrupole couplings", "method": {"name": "r²SCAN", "program": "our DFT code", "known_error": "In our tests on 74 crystals, 83 quadrupole couplings of various elements lay typically 10% from the measured ones, and within 25% four times in five, though small ones can be far off."}, "notes": ["The gradients are for atoms at rest. Vzz is the tensor's principal value of largest size. A coupling is the size of eQVzz/h, for the isotope's tabulated quadrupole moment Q (Stone, IAEA, INDC(NDS)-0833, 2021). A site's number counts its element's sites in the structure's order.", "The gradient at Ni is less sure than the known error says. In our repeats of gradients over 0.3 × 10²¹ V/m² that passed our other checks, our DFT code's and VASP's sizes differed by over a quarter at 17 of 48 sites of Ni and 12 of 44 of Ir, against 4% of all others."], "caution": "Some of these results are doubtful; see the notes after them.", "values": {"sites": {"La1": {"Vzz_1e21_V_per_m2": 8.32, "asymmetry": 0.02, "Vzz_axis": "at 68° to its shortest bond (to Si)", "isotope": "139La", "quadrupole_coupling_size_MHz": 41.4, "highest_NQR_line_MHz": 8.88}, "La2": {"Vzz_1e21_V_per_m2": 19.3, "asymmetry": 0.27, "Vzz_axis": "towards a neighbouring La", "isotope": "139La", "quadrupole_coupling_size_MHz": 96.0, "highest_NQR_line_MHz": 20.4}, "Ni": {"Vzz_1e21_V_per_m2": 1.97, "asymmetry": 0.84, "isotope": "61Ni", "quadrupole_coupling_size_MHz": 7.73, "highest_NQR_line_MHz": 4.3}, "Si1": {"Vzz_1e21_V_per_m2": 3.19, "asymmetry": 0.36}, "Si2": {"Vzz_1e21_V_per_m2": 3.35, "asymmetry": 0.84}}}, "structure": {"cell": {"a": 11.43, "b": 4.06, "c": 8.401, "beta": 110.26}, "sites": [["La", "2a", 0, 0, 0], ["La", "4i", 0.3956, 0, 0.3248], ["Ni", "4i", 0.3159, 0, 0.6821], ["Si", "4i", 0.1461, 0, 0.4122], ["Si", "4i", 0.275, 0, 0.9317]], "relaxed_in": "r²SCAN", "starting_structure": "a guess, made by putting other elements into a structure that a learned potential had relaxed, and scaling its cell"}, "ground_state": {"method": "r²SCAN", "program": "our DFT code", "energy_above_hull_meV_per_atom": 70, "magnetic_order": "none"}, "notes_on_the_results": {"notes": ["At Ni, Si1 and Si2, a coarser mesh of k-points may change the gradient by up to a quarter, or by 0.04 × 10²¹ V/m² where it is small.", "Where the asymmetry is near 1, Vzz's sign and axis say little.", "The remaining notes are on the crystal's structure and ground state.", "Another structure of this formula, one from Alexandria in space group C2/m too but with its atoms arranged differently, lies 52 meV per atom below the crystal."]}, "run_times": {"this_property": ["Our DFT code, r²SCAN single point with electric field gradients, 2 runs (9 atoms): 11 s (1,152 k-points) and 18 s (2,160 k-points) on 16 vCPUs (AMD EPYC)."]}}